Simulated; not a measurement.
{"defect": "a vacancy of Si", "place": "3.4 Å into the Si from interface 1, the (001) interface of Ge under Si", "stack": "Ge on Si(001)", "series": ["the Si vacancy in a stack of Ge on Si(001), by its depth at interface 1, the (001) interface of Ge under Si"], "model": "The clean cell has 240 atoms and is 12.2 × 12.2 Å in the plane. It repeats 17 Å of Ge and 16 Å of Si, with no vacuum. The cell is a coherent (001) superlattice of 17 Å of Ge and 16 Å of Si, with Si's r²SCAN lattice constant in the plane (a = 5.444 Å). The Ge is compressed by 4.1%. It was built from the ideal lattices, and r²SCAN relaxed its atoms and its period.", "method": "Plane-wave PAW DFT in our DFT code, with waves that fade out about a cutoff of 510 eV and end at 561, the one k-point (¼, ¼, ¼) and 0.01 eV of Gaussian smearing. The meta-GGA r²SCAN and the screened hybrid HSE06 each relaxed all the atoms, at a fixed lattice. The learned potential PET-MAD, which knows no charge, relaxed 64 starts near this site and proposed 28 forms. Rough neutral single points, and then the relaxed states' orbitals, suggested which charges could be stable with the Fermi level between about -1.0 and 1.1 eV on HSE06's scale below. No charge past ±4 was tried, nor past ±2 in a cell that differs from the clean one only by an O atom or an added H. r²SCAN relaxed the likeliest forms, and some that were built by rule, with the charge +2, +1, 0, −1, −2, −3 or −4. In each charge that it held, it also relaxed any new form among the lowest two that another learned potential found from those forms and 32 or more distortions. That search had two rounds, whose starts and forms are counted together, repeats included. The second had more and other distortions, and handed up to twice as many forms to r²SCAN. HSE06 relaxed the lowest of them and further starts, with the charge +1, 0, −1, −2 or −3. Each charge's lowest state was then solved again, in every functional, with a free spin and a search for lower electronic states. A charge counts only if it stays at the defect. Its periodic images are removed by this study's own solution of Komsa and Pasquarello's model, with a Gaussian charge and a fitted dipole between layers of calculated permittivity, lined up at the far atoms. As a check, HSE06 relaxed each state again in a cell of twice the area, without that search. A layer's band edges are calculated apart, in the same functional on a k-mesh, and lined up by the potential at its inner atoms. They are the bulk material's, and lack a thin layer's confinement, though a monolayer's are those of the lone sheet. A crystal's have r²SCAN's shift from spin–orbit coupling, which nothing else has, and a glass's lie in the tails of its bands. No energy has vibrations or temperature.", "known_errors": "Against 10 measured levels of dangling bonds at Si and SiC under SiO₂, HSE06 was 0.58 eV off on average (28% of the gap). That failed our check, as it did no better between like cases than predicting no change. On Si its +1/0 levels were on average 0.31 eV too low (28%), and its 0/−1 levels 0.13 eV too high (12%). On SiC those of a C adatom over a second-layer C, which may not be the measured centre, were 2.01 eV too high (62%). Against 46 measured levels of main-group defects in bulk crystals, placed in the middle of such stacks' channels, HSE06 gave a value for 43, and was 0.13 eV off on average (7% of the gap). That missed our marks, but beat predicting no change between like cases. Against 24 measured levels of transition metals placed likewise, HSE06 was 0.18 eV off on average (13% of the gap). That passed our check. Against 7 measured valence offsets of heterojunctions, HSE06 was 0.12 eV off on average (23% of their size). That missed our marks, but beat predicting no change between like cases. HSE06's isotropic hyperfine couplings were a median of 22% from 9 measured ones. That missed our marks, but beat predicting no change between like cases. This stack's HSE06 barrier for holes from Ge into Si, as a mean over its interfaces, is 0.19 eV (24%) over the median of 2 laboratories' measurements. A 4×4 k-mesh moved r²SCAN's formation energies of seven defects by up to 0.03 eV (about 1%) in a stack on Si that is 12 Å wide, and a Si vacancy's by 0.18 eV (about 5%) in one of 11 Å. The search for forms had one round unless the method says two, and it can miss a lower one, above all in a glass. After one round, a harder search put some charge over 0.1 eV lower in r²SCAN in 18 of 70 random defects, by 0.55 eV on average (19% of those formation energies) and up to 1.3. After two, a third round did so in 8 of 50 others, by 0.47 eV on average (23% of those formation energies) and up to 1.0. A state with fewer than two unpaired electrons had our DFT code's light search for lower electronic states, and its standard one lowered none of 180 such states. In 139 defects, VASP's r²SCAN levels on the same structures differed by 0.02 eV on average (0.8% of the first layer's HSE06 gap).", "notes": ["In r²SCAN charge −1 lies 0.69 eV lower, by its relaxation alone, once the defect has moved to a site nearby, which isn't counted here.", "In HSE06's charge −1 a neighbouring Si has moved into the vacant site and left its own, which makes another defect. So a level between such a charge and another joins two different defects.", "In charge −1 the atoms ended in different forms in HSE06 and r²SCAN, so part of their difference is one of structure.", "In HSE06 the conduction band of Si reaches into the gap of Ge, to 0.16 eV, so a level or a Fermi level over that lies in that band.", "At a level outside the gap of Ge, one of the two charges would in time give its carrier to those bands. It stays at the defect here, since this thin cell's gap is wider or its own atoms hold it."], "conventions": "Edges, levels and orbitals count from each functional's own valence edge of Ge, where that layer comes nearest to the defect. A formation energy has the Fermi level there, and exchanges atoms with Si. A solid element has its r²SCAN structure, a dense k-mesh, and no spin unless it's Cr, Mn, Fe, Co or Ni. Atoms keep their numbers in the clean stack. The near atoms' places count from the defect's centre, with z across the layers. Each is at its periodic image nearest that, so a bond may cross the cell's edge. An IAO charge is an atom's charge in our DFT code's intrinsic atomic orbitals. A distortion includes any shift of whole layers against each other, which so small a cell can exaggerate.", "the_site_in_the_clean_stack_in_HSE06": {"atoms": [{"atom": "Si148", "bonds_angstrom": ["Si 2.355", "Si 2.355", "Si 2.356", "Si 2.356"], "bond_angles_degrees": [109.4, 109.4, 109.4, 109.4, 109.6, 109.6], "iao_charge": 0.0}], "distances_between_its_neighbours_angstrom": [3.84, 3.84, 3.84, 3.84, 3.85, 3.85]}, "band_edges_eV": {"HSE06": {"Ge": {"valence": 0.0, "conduction": 0.45}, "Si": {"valence": -0.96, "conduction": 0.16}}, "HISS": {"Ge": {"valence": 0.0, "conduction": 0.66}, "Si": {"valence": -1.03, "conduction": 0.38}}, "TASK": {"Ge": {"valence": 0.0, "conduction": 0.56}, "Si": {"valence": -0.94, "conduction": 0.07}}, "r²SCAN": {"Ge": {"valence": 0.0, "conduction": 0.18}, "Si": {"valence": -0.9, "conduction": -0.15}}, "G₀W₀ from HSE06, in the bulk crystal, on HSE06's scale, with no like correction to the defect's levels": {"known_error": "G₀W₀'s edges aren't shown to be better than the hybrids'.", "Ge": {"valence": -0.54, "conduction": 0.08}, "Si": {"valence": -1.51, "conduction": -0.11}}}, "lowest held charges as the Fermi level rises through the gap of Ge": {"HSE06": ["−2"], "HISS": ["−1", "−2"], "TASK": ["−2"], "r²SCAN": ["−2"]}, "charge_transition_levels": [{"charges": "0/−1", "eV": {"HSE06": -0.23, "HISS": -0.12, "TASK": -0.31, "r²SCAN": -0.34}, "against Ge": {"under the valence edge": ["HSE06", "HISS", "TASK", "r²SCAN"]}, "in_HSE06": {"both_charges_can_be_the_lowest": true, "mass_weighted_distortion_angstrom_root_u": 9.7, "note": "The two charges differ in their bonds, so the distortion and any relaxation energy include that rebonding, which may have a barrier.", "from the edges of Ge, eV": {"over_valence": -0.23, "under_conduction": 0.68}, "from the edges of Si, eV": {"over_valence": 0.73, "under_conduction": 0.39}, "at the fixed atoms of charge 0": {"vertical_level_eV": 0.01, "relaxation_energy_eV": 0.24}, "eV in a cell of twice the area": -0.19}}, {"charges": "−1/−2", "eV": {"HSE06": -0.11, "HISS": 0.14, "TASK": -0.25, "r²SCAN": -0.31}, "against Ge": {"under the valence edge": ["HSE06", "TASK", "r²SCAN"], "in the gap": ["HISS"]}, "in_HSE06": {"both_charges_can_be_the_lowest": true, "mass_weighted_distortion_angstrom_root_u": 3.6, "note": "The two charges differ in their bonds, so the distortion and any relaxation energy include that rebonding, which may have a barrier.", "from the edges of Ge, eV": {"over_valence": -0.11, "under_conduction": 0.56}, "from the edges of Si, eV": {"over_valence": 0.85, "under_conduction": 0.28}, "at the fixed atoms of charge −1": {"vertical_level_eV": 0.15, "relaxation_energy_eV": 0.27}, "at the fixed atoms of charge −2": {"vertical_level_eV": -0.23, "relaxation_energy_eV": 0.12}, "eV in a cell of twice the area": -0.13}}], "U = E(q+1) + E(q−1) − 2E(q), in eV, by q": {"0": {"r²SCAN": 0.29}, "−1": {"HSE06": 0.12, "HISS": 0.26, "TASK": 0.06, "r²SCAN": 0.03}}, "charge_states": [{"charge": "0", "formation_energy_eV": {"HSE06": 4.06, "HISS": 4.78, "r²SCAN": 3.87}, "in_HSE06": {"net_spin_moment_mu_B": 0, "atoms": [{"atom": "Si159", "bonds_angstrom": {"Si163": 2.354, "Si144": 2.357, "Si169": 2.486}, "bond_angles_degrees": [99.8, 100.0, 107.1], "iao_charge": -0.03, "iao_charge_in_the_clean_stack": 0.0}, {"atom": "Si155", "bonds_angstrom": {"Si165": 2.356, "Si145": 2.358, "Si168": 2.489}, "bond_angles_degrees": [99.7, 99.9, 107.1], "iao_charge": -0.03, "iao_charge_in_the_clean_stack": 0.0}, {"atom": "Si138", "bonds_angstrom": {"Si123": 2.356, "Si143": 2.359, "Si128": 2.492}, "bond_angles_degrees": [99.2, 100.4, 106.8], "iao_charge": -0.02, "iao_charge_in_the_clean_stack": 0.0}, {"atom": "Si131", "bonds_angstrom": {"Si125": 2.358, "Si141": 2.36, "Si129": 2.495}, "bond_angles_degrees": [99.1, 100.3, 106.9], "iao_charge": -0.02, "iao_charge_in_the_clean_stack": 0.0}], "distances_across_the_defect_angstrom": {"Si155–Si131": 2.94, "Si159–Si138": 2.95, "Si138–Si131": 3.48, "Si159–Si131": 3.49, "Si155–Si138": 3.49, "Si159–Si155": 3.54}, "largest_move_of_a_host_atom_angstrom": {"within 5 Å": 0.47, "beyond": 0.19}, "localised_orbitals": [{"eV": 0.03, "spin": "both", "filling": 0.0, "share_on_the_near_atoms": 0.6, "largest_shares": {"Si138": 0.11, "Si159": 0.1, "Si131": 0.09, "Si155": 0.08}}, {"eV": 0.08, "spin": "both", "filling": 0.0, "share_on_the_near_atoms": 0.59, "largest_shares": {"Si131": 0.1, "Si155": 0.1, "Si138": 0.08, "Si159": 0.08}}], "included_correction_for_periodic_images_eV": 0.0, "near_atoms_angstrom": {"Si131": [1.71, 0.29, -1.02], "Si138": [-1.71, -0.3, -1.02], "Si155": [0.79, -1.58, 1.05], "Si159": [-0.78, 1.59, 1.05], "Si129": [1.15, 2.24, -2.48], "Si128": [-1.15, -2.24, -2.48], "Si168": [-1.09, -2.29, 2.52], "Si169": [1.09, 2.29, 2.52], "Si125": [2.45, -1.25, -2.64], "Si123": [-2.45, 1.25, -2.64], "Si141": [3.64, 1.16, 0.04], "Si143": [-3.64, -1.16, 0.03], "Si163": [-2.45, 1.22, 2.67], "Si165": [2.45, -1.22, 2.67], "Si145": [1.28, -3.64, 0.0], "Si144": [-1.28, 3.64, 0.0], "Si178": [-1.8, -0.6, 4.01]}}, "change of HSE06's formation energy in a cell of twice the area, eV": 0.01, "higher_forms_without_the_electronic_search": {"HSE06": [{"eV_higher": 0.13, "net_spin_moment_mu_B": 2}], "r²SCAN": [{"eV_higher": 0.04, "net_spin_moment_mu_B": 2}]}}, {"charge": "−1", "formation_energy_eV": {"HSE06": 3.83, "HISS": 4.66, "r²SCAN": 3.53}, "in_HSE06": {"net_spin_moment_mu_B": 1, "atoms": [{"atom": "Si159", "bonds_angstrom": {"Si144": 2.354, "Si163": 2.363, "Si169": 2.42, "Si138": 2.524}, "bond_angles_degrees": [102.9, 103.0, 107.4, 108.4, 111.2, 122.9], "iao_charge": -0.04, "iao_charge_in_the_clean_stack": 0.0}, {"atom": "Si155", "bonds_angstrom": {"Si145": 2.352, "Si168": 2.363, "Si165": 2.409, "Si138": 2.507}, "bond_angles_degrees": [103.1, 103.2, 107.4, 108.0, 110.7, 123.5], "iao_charge": -0.04, "iao_charge_in_the_clean_stack": 0.0}, {"atom": "Si138", "bonds_angstrom": {"Si131": 2.432, "Si155": 2.507, "Si159": 2.524}, "bond_angles_degrees": [91.9, 95.3, 95.8], "iao_charge": 0.05, "iao_charge_in_the_clean_stack": 0.0}, {"atom": "Si131", "bonds_angstrom": {"Si125": 2.343, "Si129": 2.345, "Si141": 2.39, "Si138": 2.432}, "bond_angles_degrees": [105.0, 105.3, 105.4, 105.6, 110.8, 124.6], "iao_charge": -0.01, "iao_charge_in_the_clean_stack": 0.0}, {"atom": "Si143", "bonds_angstrom": {"Si153": 2.343, "Si133": 2.346, "Si158": 2.348}, "bond_angles_degrees": [107.5, 107.9, 110.1], "iao_charge": -0.06, "iao_charge_in_the_clean_stack": 0.0}, {"atom": "Si123", "bonds_angstrom": {"Si134": 2.346, "Ge119": 2.416, "Ge113": 2.47}, "bond_angles_degrees": [96.6, 99.4, 106.1], "iao_charge": -0.08, "iao_charge_in_the_clean_stack": 0.04}, {"atom": "Si128", "bonds_angstrom": {"Si135": 2.348, "Ge115": 2.414, "Ge118": 2.488}, "bond_angles_degrees": [96.7, 99.5, 106.6], "iao_charge": -0.04, "iao_charge_in_the_clean_stack": 0.04}], "distances_across_the_defect_angstrom": {"Si138–Si131": 2.43, "Si155–Si138": 2.51, "Si159–Si138": 2.52, "Si159–Si155": 3.61, "Si155–Si131": 3.66, "Si159–Si131": 3.66}, "new_bonds_angstrom": {"Si131–Si138": 2.43, "Si138–Si155": 2.51, "Si138–Si159": 2.52}, "broken_bonds_angstrom": {"Si123–Si138": 2.82, "Si128–Si138": 2.75, "Si138–Si143": 3.36}, "largest_move_of_a_host_atom_angstrom": {"within 5 Å": 1.63, "beyond": 0.31}, "hirshfeld_spins": {"Si143": 0.39}, "hyperfine_couplings_MHz": [{"atom": "Si143", "isotope": "Si-29", "isotropic": -305.7, "principal_values": [-408.3, -254.7, -254.0]}, {"atom": "Si131", "isotope": "Si-29", "isotropic": -39.8, "principal_values": [-51.5, -34.1, -33.8]}, {"atom": "Si138", "isotope": "Si-29", "isotropic": -33.6, "principal_values": [-37.5, -33.9, -29.3]}, {"atom": "Si158", "isotope": "Si-29", "isotropic": -6.3, "principal_values": [-12.1, -4.3, -2.6]}], "localised_orbitals": [{"eV": 0.21, "spin": "down", "filling": 0.0, "share_on_the_near_atoms": 0.48, "largest_shares": {"Si143": 0.3}}], "included_correction_for_periodic_images_eV": 0.04, "near_atoms_angstrom": {"Si138": [-0.47, -0.19, -0.56], "Si159": [-0.71, 1.66, 1.14], "Si155": [0.46, -1.76, 1.16], "Si131": [1.68, 0.55, -1.4], "Si128": [-1.07, -2.2, -2.35], "Si123": [-2.23, 1.1, -2.36], "Si169": [1.1, 2.35, 2.59], "Si165": [2.3, -1.22, 2.6], "Si141": [3.53, 1.18, -0.03], "Si168": [-1.23, -2.44, 2.67], "Si163": [-2.46, 1.2, 2.66], "Si143": [-3.63, -1.2, 0.0], "Si129": [1.23, 2.44, -2.72], "Si144": [-1.26, 3.65, 0.01], "Si145": [1.21, -3.68, 0.02], "Si125": [2.48, -1.21, -2.72], "Ge119": [-0.65, 1.83, -4.04], "Ge115": [0.61, -1.84, -4.04], "Si178": [-1.86, -0.62, 4.03], "Si158": [-3.06, -3.04, 1.34], "Si135": [-0.59, -4.27, -1.36], "Si134": [-3.07, 3.05, -1.36], "Si153": [-4.3, 0.6, 1.34], "Ge118": [-2.9, -2.9, -3.89], "Ge113": [-4.08, 0.6, -3.91], "Si133": [-5.47, -1.82, -1.32]}}, "change of HSE06's formation energy in a cell of twice the area, eV": 0.05, "higher_forms_without_the_electronic_search": {"HSE06": [{"eV_higher": 0.04, "net_spin_moment_mu_B": 1}], "r²SCAN": [{"eV_higher": 0.06, "net_spin_moment_mu_B": 1}, {"eV_higher": 0.09, "net_spin_moment_mu_B": 1}]}}, {"charge": "−2", "formation_energy_eV": {"HSE06": 3.72, "HISS": 4.8, "r²SCAN": 3.22}, "in_HSE06": {"net_spin_moment_mu_B": 0, "atoms": [{"atom": "Si159", "bonds_angstrom": {"Si144": 2.356, "Si163": 2.36, "Si169": 2.431, "Si138": 2.611}, "bond_angles_degrees": [100.9, 102.0, 106.8, 107.4, 107.5, 130.5], "iao_charge": -0.09, "iao_charge_in_the_clean_stack": 0.0}, {"atom": "Si155", "bonds_angstrom": {"Si145": 2.358, "Si168": 2.359, "Si165": 2.421, "Si138": 2.619}, "bond_angles_degrees": [100.1, 101.8, 106.6, 107.7, 108.1, 131.1], "iao_charge": -0.1, "iao_charge_in_the_clean_stack": 0.0}, {"atom": "Si138", "bonds_angstrom": {"Si159": 2.611, "Si155": 2.619, "Si128": 2.619, "Si123": 2.631}, "bond_angles_degrees": [84.1, 85.8, 95.0, 95.1, 178.8, 178.8], "iao_charge": 0.11, "iao_charge_in_the_clean_stack": 0.0}, {"atom": "Si131", "bonds_angstrom": {"Si125": 2.353, "Si129": 2.354, "Si141": 2.422}, "bond_angles_degrees": [100.0, 100.8, 107.9], "iao_charge": -0.11, "iao_charge_in_the_clean_stack": 0.0}, {"atom": "Si143", "bonds_angstrom": {"Si158": 2.356, "Si153": 2.357, "Si133": 2.426}, "bond_angles_degrees": [99.7, 100.3, 107.6], "iao_charge": -0.12, "iao_charge_in_the_clean_stack": 0.0}], "distances_across_the_defect_angstrom": {"Si159–Si138": 2.61, "Si155–Si138": 2.62, "Si138–Si131": 2.64, "Si155–Si131": 3.54, "Si159–Si131": 3.56, "Si159–Si155": 3.56}, "new_bonds_angstrom": {"Si138–Si155": 2.62, "Si138–Si159": 2.61}, "broken_bonds_angstrom": {"Si138–Si143": 2.68}, "largest_move_of_a_host_atom_angstrom": {"within 5 Å": 1.23, "beyond": 0.28}, "localised_orbitals": [{"eV": -0.27, "spin": "both", "filling": 1.0, "share_on_the_near_atoms": 0.46, "largest_shares": {"Si159": 0.07, "Si128": 0.06, "Si123": 0.06, "Si155": 0.06}}], "included_correction_for_periodic_images_eV": 0.15, "near_atoms_angstrom": {"Si138": [-0.88, -0.29, -0.64], "Si131": [1.53, 0.5, -1.35], "Si159": [-0.75, 1.62, 1.13], "Si155": [0.39, -1.75, 1.13], "Si128": [-1.06, -2.21, -2.42], "Si123": [-2.19, 1.12, -2.43], "Si143": [-3.35, -1.11, 0.02], "Si169": [1.07, 2.33, 2.56], "Si165": [2.27, -1.23, 2.57], "Si141": [3.48, 1.15, -0.06], "Si129": [1.24, 2.41, -2.7], "Si125": [2.47, -1.19, -2.69], "Si168": [-1.23, -2.46, 2.69], "Si144": [-1.26, 3.64, 0.02], "Si145": [1.23, -3.65, 0.03], "Si163": [-2.48, 1.22, 2.69], "Si178": [-1.87, -0.62, 4.03], "Si158": [-3.07, -3.02, 1.37], "Si153": [-4.3, 0.58, 1.36], "Si133": [-5.3, -1.76, -1.26]}}, "change of HSE06's formation energy in a cell of twice the area, eV": 0.03, "higher_forms_without_the_electronic_search": {"HSE06": [{"eV_higher": 0.09, "net_spin_moment_mu_B": 0, "new_bonds_angstrom": {"Si131–Si159": 2.63, "Si138–Si159": 2.64}, "broken_bonds_angstrom": {"Si144–Si159": 2.66}}], "r²SCAN": [{"eV_higher": 0.09, "net_spin_moment_mu_B": 0, "broken_bonds_angstrom": {"Si144–Si159": 2.66}}, {"eV_higher": 0.3, "net_spin_moment_mu_B": 0}]}}], "charges_tried_and_not_held": {"HSE06": {"+1": "a hole lay in the stack's own filled states, wholly or in part", "−3": "an electron lay in the stack's own empty states, wholly or in part"}, "r²SCAN": {"+2": "a hole lay in the stack's own filled states, wholly or in part", "−3": "an electron lay in the stack's own empty states, wholly or in part", "−4": "an electron lay in the stack's own empty states, wholly or in part"}}, "agreement_of_the_functionals": {"formation_energies_of_one_sign": "3 of 3"}, "run_times": ["r²SCAN relaxation in our DFT code (240 atoms): 79 s on 16 vCPUs (AMD EPYC).", "search of the defect's forms with the learned potential PET-MAD, 2 runs (239 atoms): 407 to 574 s each on 16 vCPUs (AMD EPYC, Intel Xeon).", "r²SCAN single point with a search for lower states in our DFT code (240 atoms): 116 s on 32 vCPUs (AMD EPYC).", "r²SCAN rough single points on the proposed forms in our DFT code, 8 runs (239 atoms): 163 to 496 s each on 16 vCPUs (AMD EPYC 9755, Intel Xeon 6975P-C, Intel Xeon Platinum 8259CL).", "r²SCAN relaxation in our DFT code, 54 runs (239 atoms): 11 to 71 s each on one H100.", "relaxations with a learned potential, and not DFT, 8 runs (239 atoms): 7 to 19 s each on one shared H100.", "r²SCAN single point with a search for lower states in our DFT code, 4 runs (239 atoms): 18 to 24 s each on one H100.", "HSE06 relaxation in our DFT code (240 atoms): 18 s on one H200.", "HSE06 single point with a search for lower states in our DFT code (240 atoms): 51 s on one H200.", "HSE06 relaxation in our DFT code, 14 runs (239 to 480 atoms): 18 to 157 s each on one H100.", "HSE06 single point with a search for lower states in our DFT code, 6 runs (239 atoms): 52 to 135 s each on one H100.", "HISS single point with a search for lower states in our DFT code, 3 runs (239 atoms): 66 to 78 s each on one H100.", "HISS single point with a search for lower states in our DFT code (240 atoms): 83 s on one H200.", "TASK single point with a search for lower states in our DFT code, 3 runs (239 atoms): 14 to 18 s each on one H100.", "TASK single point with a search for lower states in our DFT code (240 atoms): 118 s on 32 vCPUs (AMD EPYC)."]}